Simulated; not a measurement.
{"formula": "NaBaNdSi3O9", "space_group": "P2_12_12_1", "property": "electric field gradients and quadrupole couplings", "method": {"name": "r²SCAN", "program": "our DFT code", "known_error": "In our tests on 74 crystals, 83 quadrupole couplings of various elements lay typically 10% from the measured ones, and within 25% four times in five, though small ones can be far off."}, "notes": ["The gradients are for atoms at rest. Vzz is the tensor's principal value of largest size. A coupling is the size of eQVzz/h, for the isotope's tabulated quadrupole moment Q (Stone, IAEA, INDC(NDS)-0833, 2021). A site's number counts its element's sites in the structure's order.", "Any hyperfine field from the 4f moments of Nd is left out.", "The remaining notes are on the crystal's structure and ground state.", "Nd is calculated as trivalent, with its 4f electrons held in the core, so their moment and levels are left out. Its PAW file is pslibrary's, regenerated with an added f projector that was set by agreement with VASP.", "The gap in r²SCAN is usually too narrow, but the 4f levels that are left out, above all Pr's and Tb's, can really lie inside a wide gap, and make the real one narrower still."], "caution": "Some of these results are doubtful; see the notes after them.", "values": {"sites": {"Na": {"Vzz_1e21_V_per_m2": -1.02, "asymmetry": 0.83, "Vzz_axis": "at 20° to its shortest bond (to O)", "isotope": "23Na", "quadrupole_coupling_size_MHz": 2.57, "highest_NQR_line_MHz": 1.42}, "Ba": {"Vzz_1e21_V_per_m2": -8.13, "asymmetry": 0.7, "isotope": "137Ba", "quadrupole_coupling_size_MHz": 46.4, "highest_NQR_line_MHz": 25.0}, "Nd": {"Vzz_1e21_V_per_m2": null}, "Si1": {"Vzz_1e21_V_per_m2": -4.34, "asymmetry": 0.82}, "Si2": {"Vzz_1e21_V_per_m2": -3.76, "asymmetry": 0.99}, "Si3": {"Vzz_1e21_V_per_m2": 3.61, "asymmetry": 0.73}, "O1": {"Vzz_1e21_V_per_m2": 4.07, "asymmetry": 0.21, "isotope": "17O", "quadrupole_coupling_size_MHz": 2.52, "highest_NQR_line_MHz": 0.749}, "O2": {"Vzz_1e21_V_per_m2": 4.03, "asymmetry": 0.28, "isotope": "17O", "quadrupole_coupling_size_MHz": 2.49, "highest_NQR_line_MHz": 0.736}, "O3": {"Vzz_1e21_V_per_m2": 7.09, "asymmetry": 0.55, "isotope": "17O", "quadrupole_coupling_size_MHz": 4.39, "highest_NQR_line_MHz": 1.25}, "O4": {"Vzz_1e21_V_per_m2": 6.8, "asymmetry": 0.41, "isotope": "17O", "quadrupole_coupling_size_MHz": 4.21, "highest_NQR_line_MHz": 1.22}, "O5": {"Vzz_1e21_V_per_m2": 7.2, "asymmetry": 0.5, "isotope": "17O", "quadrupole_coupling_size_MHz": 4.46, "highest_NQR_line_MHz": 1.28}, "O6": {"Vzz_1e21_V_per_m2": 4.21, "asymmetry": 0.3, "isotope": "17O", "quadrupole_coupling_size_MHz": 2.6, "highest_NQR_line_MHz": 0.768}, "O7": {"Vzz_1e21_V_per_m2": 4.36, "asymmetry": 0.21, "isotope": "17O", "quadrupole_coupling_size_MHz": 2.7, "highest_NQR_line_MHz": 0.802}, "O8": {"Vzz_1e21_V_per_m2": 4.24, "asymmetry": 0.1, "isotope": "17O", "quadrupole_coupling_size_MHz": 2.63, "highest_NQR_line_MHz": 0.786}, "O9": {"Vzz_1e21_V_per_m2": 4.14, "asymmetry": 0.16, "isotope": "17O", "quadrupole_coupling_size_MHz": 2.56, "highest_NQR_line_MHz": 0.764}}}, "structure": {"cell": {"a": 5.672, "b": 11.505, "c": 12.647}, "sites": [["Na", "4a", 0.0692, 0.2108, 0.3961], ["Ba", "4a", 0.1043, 0.881, 0.4209], ["Nd", "4a", 0.1186, 0.5265, 0.3594], ["Si", "4a", 0.0967, 0.1544, 0.6415], ["Si", "4a", 0.1027, 0.4146, 0.6227], ["Si", "4a", 0.104, 0.8024, 0.6884], ["O", "4a", 0.0097, 0.5056, 0.5376], ["O", "4a", 0.0277, 0.5594, 0.9317], ["O", "4a", 0.0937, 0.6809, 0.7602], ["O", "4a", 0.096, 0.9053, 0.7811], ["O", "4a", 0.1055, 0.2798, 0.5729], ["O", "4a", 0.1234, 0.3098, 0.8867], ["O", "4a", 0.1411, 0.8704, 0.1836], ["O", "4a", 0.1442, 0.5584, 0.1738], ["O", "4a", 0.1534, 0.1849, 0.1252]], "relaxed_in": "r²SCAN", "starting_structure": "a calculated one from the Materials Project"}, "ground_state": {"method": "r²SCAN", "program": "our DFT code", "energy_above_hull_meV_per_atom": 0, "magnetic_order_without_4f_moments": "none"}, "notes_on_the_results": {"notes": ["In 10²¹ V/m², Vzz comes out as +12.0 (asymmetry 0.57) at Nd. That isn't given as a value, since the 4f electrons are frozen as a round shell, which leaves out their own gradient.", "Where the asymmetry is near 1, Vzz's sign and axis say little."]}, "run_times": {"this_property": ["Our DFT code, r²SCAN single point with electric field gradients (60 atoms, 60 k-points): 49 s on 16 vCPUs (AMD EPYC)."]}}